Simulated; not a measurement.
{"formula": "Cu2CoBr6", "space_group": "Ibam", "property": "relaxed structure and formation energy", "method": {"name": "r²SCAN+U+rVV10 (U = 3 eV on Cu and 2.3 eV on Co)", "program": "dft", "known_error": "On oxides, oxysalts and halides of mono- and divalent Cu in our tests, each left out of the fit of its elements' energies, it missed measured formation enthalpies by 0.02 eV per atom on average. Its competing phases and elements may have used any of our builds. Put on one zero, their energies agreed within 0.13 meV per atom in nine of ten, but about one magnetic run in fifty ended in another state."}, "notes": ["DFT took every step of the relaxation. No distortion of lower symmetry was looked for, except any that an order of spins or orbitals brings, so the crystal may be unstable against one.", "The hull is built from a list of measured and predicted phases of these elements, in the same method. Most of those were relaxed by a learned potential and then loosely by DFT, which in a few left the potential's cell as it was.", "The energies of the metals with a U, and of O₂, F₂ and Cl₂, each have a shift that is fitted to measured formation enthalpies.", "A label such as Br1 counts that element's sites, in the structure's order.", "The formation energy is relative to Cu's fitted energy, Co's fitted energy and solid Br₂.", "Our list of phases has no other structure of this formula, so none was compared.", "Its gap is called direct or indirect in the zone of the magnetic cell, which is twice as large as the crystal's primitive cell and folds its bands.", "In our tests on five chlorides and bromides, the gap in r²SCAN with a U was up to 1.5 eV too narrow.", "r²SCAN+U+rVV10 can choose the wrong magnetic order, or give one to a crystal that really has none.", "Where Cu is beyond divalent, the gap and the moments can be false: r²SCAN with a U gave both to LaCuO₃, whose films are paramagnetic metals (Wang et al., arXiv:2504.07369, 2025)."], "caution": "Some of these results are doubtful; see the notes after them.", "structure": {"cell": {"a": 6.237, "b": 11.953, "c": 13.101}, "sites": [["Cu", "8j", 0.1478, 0.1774, 0], ["Co", "4a", 0, 0, 0.25], ["Br", "8j", 0.2244, 0.8678, 0], ["Br", "16k", 0.2446, 0.3766, 0.3337]], "relaxed_in": "r²SCAN+U+rVV10 (U = 3 eV on Cu and 2.3 eV on Co)", "before_relaxation": {"source": "a calculated one from the Alexandria database", "space_group": "C2/c", "cell": {"a": 13.695, "b": 13.893, "c": 6.825, "beta": 114.5}, "sites": [["Cu", "8f", 0.2088, 0.0715, 0.3825], ["Co", "4e", 0, 0.2968, 0.25], ["Br", "8f", 0.1012, 0.3939, 0.543], ["Br", "8f", 0.1115, 0.2031, 0.1434], ["Br", "8f", 0.1753, 0.0783, 0.6973]]}}, "values": {"formation_energy_eV_per_atom": -0.425, "energy_above_hull_meV_per_atom": 103, "band_gap_eV": 0.51, "gap_is_direct": false, "least_direct_gap_eV": 0.6, "density_g_per_cm3": 4.53, "volume_Å3_per_atom": 27.13, "magnetic_order": "antiferromagnetic", "kind_of_order_is_decided_in_this_method": true, "net_moment_μB_per_formula_unit": 0.0, "dimensions_of_bonding": 3, "is_polar": false, "nearest_neighbours_Å": {"Cu–Br": 2.37, "Co–Br": 2.43}, "neighbours": {"Cu": "4 Br (2 at 2.37, 1 at 2.38 and 1 at 2.41 Å) [CuBr₄, with angles of 99, 102, 122 and 134°]", "Co": "4 Br at 2.43 Å [CoBr₄ tetrahedron, angles 98 to 126°]", "Br1": "2 Cu at 2.38 and 2.41 Å (96° apart)", "Br2": "1 Cu at 2.37 Å and 1 Co at 2.43 Å (Cu–Br–Co 113°)"}, "shortest_distances_of_other_pairs_Å": {"Cu–Cu": 3.57}, "lowest_mixture_of_other_formulas": [{"formula": "CuBr2", "space_group": "C2/m", "share_of_atoms": 0.667, "formation_energy_eV_per_atom": -0.451, "structure_is_from": "the Materials Project"}, {"formula": "CoBr2", "space_group": "P-3m1", "share_of_atoms": 0.333, "formation_energy_eV_per_atom": -0.679, "structure_is_from": "the Materials Project"}], "energy_above_that_mixture_meV_per_atom": 103, "lower_form_from_a_second_start": {"space_group": "C2/c", "cell": {"a": 12.242, "b": 14.465, "c": 5.926, "beta": 112.68}, "sites": [["Cu", "8f", 0.1956, 0.0817, 0.0735], ["Co", "4e", 0, 0.6865, 0.25], ["Br", "8f", 0.1168, 0.4075, 0.5889], ["Br", "8f", 0.1257, 0.2323, 0.1131], ["Br", "8f", 0.1403, 0.0713, 0.6434]]}}, "notes_on_the_results": {"notes": ["The crystal's relaxation began in space group C2/c with 18 atoms in the primitive cell, and ended within 0.03 Å of the higher symmetry of space group Ibam.", "Through its 4 Br, Cu shares corners with 2 Cu (Cu–Br–Cu 96°) and 2 Co. Through its 4 Br, Co shares corners with 4 Cu.", "Started from a learned potential's guess instead, DFT relaxes the crystal into another form, with space group C2/c and 26.90 Å³ per atom, which is 15 meV per atom lower, and which the energy above the hull doesn't count. That form is antiferromagnetic, with moments of up to 2.57 μB within atomic spheres.", "Neighbours in that form: Cu has 4 Br (1 at 2.38, 1 at 2.39 and 2 at 2.40 Å) [CuBr₄, with angles of 97 to 134°]. Co has 4 Br (2 at 2.41 and 2 at 2.42 Å) [CoBr₄ tetrahedron, angles 101 to 122°]. Br1 has 1 Cu at 2.40 Å and 1 Co at 2.42 Å (Cu–Br–Co 103°). Br2 has 1 Cu at 2.39 Å and 1 Co at 2.41 Å (Cu–Br–Co 119°). Br3 has 2 Cu at 2.38 and 2.40 Å (105° apart). The shortest Cu–Co distance is 3.78 Å and Cu–Cu 3.79 Å.", "The other values and the later notes are of the crystal, and not of that form.", "In its magnetic order, a distortion shifts atoms by up to 0.01 Å, which is averaged out in the structure that is given.", "Occupations of the d shells' natural orbitals, out of 1 for each spin, with U = 2.3 eV on Co and 3 eV on Cu: Cu, majority 1.00 × 4, 0.99 and minority 1.00 × 2, 0.99 × 2, 0.58; Co, majority 1.00 × 4, 0.99 and minority 0.99, 0.98, 0.15, 0.11, 0.09.", "The electrons with a U may settle in several states, and this is the lowest that a search found in this cell."]}, "run_times": {"relaxation_and_ground_state": ["The learned potential PET-OMat, first guess at the structure, which DFT may not use (18 atoms): 12 s on 4 vCPUs (AMD EPYC).", "r²SCAN+U+rVV10 single point, 55 runs (spin-polarised): from 7 s (36 atoms, 6 k-points, light settings) to 1.8 min (36 atoms, 20 k-points, light settings) on 16 vCPUs, summing to 26 min.", "r²SCAN+U+rVV10 single point, 2 runs (18 atoms, light settings): 15 s (24 k-points) and 22 s (36 k-points) on 4 vCPUs (Intel Xeon).", "r²SCAN+U+rVV10 search for the lowest filling of the orbitals, 2 runs (18 atoms, 9 k-points, spin-polarised, light settings): 8.5 to 9.6 min each on 4 vCPUs (Intel Xeon).", "r²SCAN+U+rVV10 search for the lowest filling of the orbitals, 2 runs (36 atoms, 4 k-points, spin-polarised, light settings): 28 to 46 s each on 16 vCPUs.", "r²SCAN+U+rVV10 relaxation, 11 runs (spin-polarised): from 14 s (18 atoms, 24 k-points, 2 steps) to 1.7 min (36 atoms, 20 k-points, 6 steps) on 16 vCPUs, summing to 9.6 min.", "r²SCAN+U+rVV10 single point with band energies, 2 runs (36 atoms, 48 k-points, spin-polarised): 98 s (bands at 15 k-points) and 4.7 min (bands at 63 k-points) on 16 vCPUs (Intel Xeon).", "Together these used 13 vCPU-hours."]}}